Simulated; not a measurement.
{"series": "Ni in elemental metals, between the sites", "what_changes": "the host", "about": "These values are gathered from the members' own records, and the series may have further members that aren't given here. A pair of members is compared in the methods that have both. The methods disagree on it if two put it in opposite orders, each by more than any stated margin, and it's otherwise too close to tell if one is within that margin. Signs are counted likewise. A percentage is null where the mean size is within the margin. Agreement between methods doesn't show that they're right.", "quantities": [{"quantity": "the solution energy from the guest's element, in eV", "methods_and_checks": [{"for": ["Ti", "Zr", "Hf", "Ta", "β-Ta", "β-W"], "about": "Calculated in the DFT code at 0 K, at r²SCAN's structures, which began from a learned potential's search. The other methods are single points. These solution energies haven't been checked against measurements."}, {"for": ["V"], "about": "The other methods are single points. These solution energies haven't been checked against measurements."}], "members": [{"member": "Ti", "r²SCAN": 1.2, "PBEsol": 1.12, "RPBE": 1.2, "optB86b-vdW": 1.11}, {"member": "V"}, {"member": "Zr", "r²SCAN": 0.75, "PBEsol": 0.66, "RPBE": 0.7, "optB86b-vdW": 0.65}, {"member": "Hf", "r²SCAN": 1.25, "PBEsol": 1.2, "RPBE": 1.18, "optB86b-vdW": 1.18}, {"member": "Ta", "r²SCAN": 2.4, "PBEsol": 2.69, "RPBE": 2.42, "optB86b-vdW": 2.6}, {"member": "β-Ta", "r²SCAN": 1.42, "PBEsol": 1.38, "RPBE": 1.4, "optB86b-vdW": 1.33}, {"member": "β-W", "r²SCAN": 4.86, "PBEsol": 4.68, "RPBE": 4.62, "optB86b-vdW": 4.57}]}, {"quantity": "the migration barrier as an interstitial, along the easiest direction, in eV", "methods_and_checks": [{"for": ["Ti", "Zr", "Hf", "Ta", "β-Ta", "β-W"], "about": "Calculated in the DFT code at 0 K, at r²SCAN's structures, which began from a learned potential's search. The other methods are single points. Fast diffusers' activation energies in Ti and Zr were on average 24% off the measured ones. That misses our mark for the values."}, {"for": ["V"], "about": "The other methods are single points. Fast diffusers' activation energies in Ti and Zr were on average 24% off the measured ones. That misses our mark for the values."}], "members": [{"member": "Ti", "r²SCAN": 0.06, "PBEsol": 0.11, "RPBE": 0.12, "optB86b-vdW": 0.13}, {"member": "V"}, {"member": "Zr", "r²SCAN": 0.29, "PBEsol": 0.27, "RPBE": 0.31, "optB86b-vdW": 0.28}, {"member": "Hf", "note": "Its own record lists a doubt.", "r²SCAN": 0.27, "PBEsol": 0.36, "RPBE": 0.36, "optB86b-vdW": 0.38}, {"member": "Ta", "r²SCAN": 0.07, "PBEsol": 0.07, "RPBE": 0.07, "optB86b-vdW": 0.07}, {"member": "β-Ta", "note": "Its own record lists a doubt.", "r²SCAN": 1.07, "PBEsol": 1.03, "RPBE": 0.97, "optB86b-vdW": 1.01}, {"member": "β-W", "r²SCAN": 0.6, "PBEsol": 0.6, "RPBE": 0.59, "optB86b-vdW": 0.59}]}]}